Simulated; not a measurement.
{"formula": "BaCaSn", "space_group": "Pnma", "property": "infrared spectrum", "method": {"name": "r²SCAN, from the harmonic vibrations at Γ and the Born charges", "program": "dft", "known_error": "In our tests of r²SCAN on 200 measured infrared and Raman lines of 41 crystals, half of the frequencies were within 1.6% and nine in ten within 7%, soft ones worst, but no intensity was compared with a measurement."}, "notes": ["By symmetry, the optical modes are 6Ag + 3B1g + 6B2g + 3B3g, seen in Raman spectra alone; 5B1u + 2B2u + 5B3u, seen in infrared spectra alone; and 3Au, seen in neither.", "The lines are at their harmonic, transverse frequencies. Stability away from Γ wasn't calculated. Intensities are areas, averaged over directions and for a mole of the formula as it's written. A relative one has the largest as 100, and is null where symmetry forbids the line. Brackets give the direction of the field that is absorbed. Only the main shares of the kinetic energy are given.", "The values leave out spin–orbit coupling."], "caution": "Some of these results are doubtful; see the notes after them.", "values": {"infrared_active_lines": 12, "strongest_line_cm-1": 75, "its_intensity_km_per_mol": 143, "total_intensity_km_per_mol": 762, "highest_polar_longitudinal_frequency_cm-1": 178, "lines": [{"frequency_cm-1": 53, "symmetry": "Ag", "relative_intensity": null, "raman_active": true, "kinetic_energy": "Ba 68%, Sn 29%"}, {"frequency_cm-1": 53, "symmetry": "B3u (∥ a)", "relative_intensity": 3, "raman_active": false, "kinetic_energy": "Ba 92%"}, {"frequency_cm-1": 57, "symmetry": "Au", "relative_intensity": null, "raman_active": false, "kinetic_energy": "Ba 100%"}, {"frequency_cm-1": 61, "symmetry": "Ag", "relative_intensity": null, "raman_active": true, "kinetic_energy": "Ba 74%, Sn 23%"}, {"frequency_cm-1": 63, "symmetry": "B1g", "relative_intensity": null, "raman_active": true, "kinetic_energy": "Ba 96%"}, {"frequency_cm-1": 65, "symmetry": "B1u (∥ c)", "relative_intensity": 6, "raman_active": false, "kinetic_energy": "Ba 48%, Sn 36%, Ca 16%"}, {"frequency_cm-1": 65, "symmetry": "B3g", "relative_intensity": null, "raman_active": true, "kinetic_energy": "Ba 100%"}, {"frequency_cm-1": 66, "symmetry": "B2g", "relative_intensity": null, "raman_active": true, "kinetic_energy": "Ba 90%"}, {"frequency_cm-1": 68, "symmetry": "Au", "relative_intensity": null, "raman_active": false, "kinetic_energy": "Sn 87%"}, {"frequency_cm-1": 75, "symmetry": "B2u (∥ b)", "relative_intensity": 100, "raman_active": false, "kinetic_energy": "Ba 52%, Sn 45%"}, {"frequency_cm-1": 75, "symmetry": "B3g", "relative_intensity": null, "raman_active": true, "kinetic_energy": "Sn 92%"}, {"frequency_cm-1": 78, "symmetry": "B1g", "relative_intensity": null, "raman_active": true, "kinetic_energy": "Sn 95%"}, {"frequency_cm-1": 79, "symmetry": "B3u (∥ a)", "relative_intensity": 75, "raman_active": false, "kinetic_energy": "Ba 49%, Sn 46%"}, {"frequency_cm-1": 79, "symmetry": "B2g", "relative_intensity": null, "raman_active": true, "kinetic_energy": "Ba 89%"}, {"frequency_cm-1": 79, "symmetry": "B1u (∥ c)", "relative_intensity": 60, "raman_active": false, "kinetic_energy": "Sn 59%, Ba 38%"}, {"frequency_cm-1": 80, "symmetry": "Ag", "relative_intensity": null, "raman_active": true, "kinetic_energy": "Ba 47%, Sn 41%"}, {"frequency_cm-1": 86, "symmetry": "Ag", "relative_intensity": null, "raman_active": true, "kinetic_energy": "Sn 92%"}, {"frequency_cm-1": 94, "symmetry": "B1u (∥ c)", "relative_intensity": 24, "raman_active": false, "kinetic_energy": "Ba 53%, Sn 47%"}, {"frequency_cm-1": 94, "symmetry": "B2g", "relative_intensity": null, "raman_active": true, "kinetic_energy": "Sn 95%"}, {"frequency_cm-1": 101, "symmetry": "B3u (∥ a)", "relative_intensity": 11, "raman_active": false, "kinetic_energy": "Sn 91%"}, {"frequency_cm-1": 107, "symmetry": "B2g", "relative_intensity": null, "raman_active": true, "kinetic_energy": "Sn 88%"}, {"frequency_cm-1": 140, "symmetry": "B3u (∥ a)", "relative_intensity": 63, "raman_active": false, "kinetic_energy": "Ca 84%"}, {"frequency_cm-1": 147, "symmetry": "B2g", "relative_intensity": null, "raman_active": true, "kinetic_energy": "Ca 98%"}, {"frequency_cm-1": 147, "symmetry": "B1u (∥ c)", "relative_intensity": 41, "raman_active": false, "kinetic_energy": "Ca 82%"}, {"frequency_cm-1": 153, "symmetry": "Ag", "relative_intensity": null, "raman_active": true, "kinetic_energy": "Ca 88%"}, {"frequency_cm-1": 158, "symmetry": "Au", "relative_intensity": null, "raman_active": false, "kinetic_energy": "Ca 87%"}, {"frequency_cm-1": 159, "symmetry": "B2u (∥ b)", "relative_intensity": 90, "raman_active": false, "kinetic_energy": "Ca 83%"}, {"frequency_cm-1": 161, "symmetry": "Ag", "relative_intensity": null, "raman_active": true, "kinetic_energy": "Ca 89%"}, {"frequency_cm-1": 166, "symmetry": "B3g", "relative_intensity": null, "raman_active": true, "kinetic_energy": "Ca 91%"}, {"frequency_cm-1": 168, "symmetry": "B1u (∥ c)", "relative_intensity": 46, "raman_active": false, "kinetic_energy": "Ca 85%"}, {"frequency_cm-1": 169, "symmetry": "B2g", "relative_intensity": null, "raman_active": true, "kinetic_energy": "Ca 91%"}, {"frequency_cm-1": 170, "symmetry": "B3u (∥ a)", "relative_intensity": 13, "raman_active": false, "kinetic_energy": "Ca 89%"}, {"frequency_cm-1": 172, "symmetry": "B1g", "relative_intensity": null, "raman_active": true, "kinetic_energy": "Ca 91%"}]}, "structure": {"cell": {"a": 8.898, "b": 5.318, "c": 9.674}, "sites": [["Ba", "4c", 0.0207, 0.25, 0.1818], ["Ca", "4c", 0.1441, 0.25, 0.5728], ["Sn", "4c", 0.2768, 0.25, 0.8929]], "relaxed_in": "r²SCAN", "starting_structure": "a calculated one from the Materials Project"}, "ground_state": {"method": "r²SCAN", "program": "dft", "energy_above_hull_meV_per_atom": 0, "magnetic_order": "none"}, "notes_on_the_results": {"notes": ["The second strongest line, at 159 cm⁻¹, is 90% as strong as the strongest, so a small error could make them change places.", "The Born charges, as means over directions and each element's atoms, are 2.45 for Ba, 1.69 for Ca and −4.14 for Sn.", "The remaining notes are on the crystal's structure and ground state.", "At its size, the gap in r²SCAN is typically 20 to 40% too narrow, by our tests, and can be under half the real one."]}, "run_times": {"this_property": ["r²SCAN DFPT Γ-point phonons, permittivity and Born charges with their ground state (12 atoms, 90 k-points, 360-point k-mesh for the density and further k-points of its own for the field's response): 20 s on one H100 GPU."]}}